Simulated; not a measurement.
{"formula": "CsKYb2P2", "space_group": "P4mm", "property": "refractive index and optical absorption", "method": {"name": "r²SCAN+rVV10 by independent particles, moved to HSE06's gap, without excitons, local fields, phonons or spin–orbit coupling", "program": "dft"}, "notes": ["The remaining notes are on the crystal's structure and ground state.", "r²SCAN binds trivalent Yb too weakly, by about 0.6 eV for each Yb atom beyond its usual error, and divalent YbCl₂ by 0.4, in our tests against measurement.", "r²SCAN puts ytterbium's filled 4f states too high, so the real gap may be much wider than r²SCAN's."], "caution": "Some of these results are doubtful; see the notes after them.", "values": {"refractive_index_at_589_nm": null, "onset_of_direct_absorption_at_1_per_μm_eV": null}, "structure": {"cell": {"a": 4.939, "c": 7.839}, "sites": [["Cs", "1a", 0, 0, 0], ["K", "1b", 0.5, 0.5, 0.2454], ["Yb", "2c", 0.5, 0, 0.6197], ["P", "1a", 0, 0, 0.4453], ["P", "1b", 0.5, 0.5, 0.8003]], "relaxed_in": "r²SCAN+rVV10", "starting_structure": "a calculated one from the Open Quantum Materials Database"}, "ground_state": {"method": "r²SCAN+rVV10", "program": "dft", "energy_above_hull_meV_per_atom": 67, "magnetic_order": "none"}, "notes_on_the_results": {"notes": ["The unshifted direct gap is under 0.15 eV. The dipoles grow as one over that gap, and a shift doesn't shrink them, so the absorption near the edge can be far too high. So none of the figures in these notes is given as a value.", "Optical spectrum by independent particles, in the DFT code with r²SCAN+rVV10, without excitons, local fields, phonons or spin–orbit coupling. Every transition is moved up by 1.41 eV, which makes the least direct gap 1.51 eV, as in HSE06. The band gap in HSE06 is 1.44 eV, and without phonons nothing is absorbed between the two.", "The transition across r²SCAN+rVV10's least direct gap, at M, is weak: its Kane energy 2|p|²/m is 0.03 eV, as a mean over polarisations (0.04 across c and 0.00 along c). That is summed over the 5 transitions within about 0.03 eV of the lowest. The first one at that point whose mean Kane energy is 1 eV or more lies 2.43 eV higher. But absorption is strong just above that gap, from transitions at other k-points, so this one doesn't describe the edge, which is given no Kane energy.", "Averaged over polarisations, absorption reaches 1 per μm (10⁴ cm⁻¹) at 1.51 eV, which is 0.07 eV above the band gap of 1.44 eV, and 10 per μm at 1.59 eV. At 589 nm (2.10 eV) it is 23 per μm.", "The polarisations' onsets lie close together: their spread, from where one reaches 1 per μm to where all do, is 0.03 eV.", "Up to 9 eV, the mean ε₂, smoothed by 0.1 eV, has peaks of 7.6 at 2.2 eV, 8.0 at 5.0 eV and 8.9 at 6.1 eV.", "With the ions held, the mean permittivity is 7.17 in the static limit, for a long-wave index of 2.68 and a birefringence of 0.119. At 589 nm the mean refractive index is 3.18 (3.24 across c and 3.07 along c), with a birefringence of 0.168. That photon's energy lies above the direct gap, so the index there is the real part of a complex one, and can change fast with the wavelength. The mean index doesn't rise from 656 nm to 486, where it is 3.09 and 2.32, so it has no Abbe number.", "Sunlight (AM1.5G) offers 31.4 mA/cm² above the band gap of 1.44 eV, of which a film 500 nm thick on a mirror, with no reflection at its front, absorbs 28.7 by direct transitions. With only the radiative loss of a perfect absorber with that gap, the film's efficiency would be 30.0%.", "The shift exceeds the gap that it corrects, so the strength of the absorption near the edge is uncertain. r²SCAN+rVV10 misplaces the f levels of Yb, so the transitions from or to them are unreliable.", "The remaining notes are on the crystal's structure and ground state.", "Spin–orbit coupling takes the ground state's density of states at the Fermi level from 0.00 to 0.79 per eV per atom."], "on_the_method": {"known_error": "Our tests don't cover a spectrum that fails its checks."}}, "run_times": {"this_property": ["HSE06 single point with band energies (6 atoms, 72 k-points, bands at 3 k-points): 2.1 min on 16 vCPUs (AMD EPYC).", "r²SCAN+rVV10 single point with independent-particle optics (6 atoms, 150 k-points, 75-point k-mesh for the optics, 82 bands, k·p interpolation between the k-points): 69 s on 4 vCPUs (Intel Xeon).", "r²SCAN+rVV10 single point with independent-particle optics (6 atoms, 150 k-points, 1 k-point for the optics, 19 empty bands): 50 s on 4 vCPUs (Intel Xeon).", "Together these used 41 vCPU-minutes."]}}